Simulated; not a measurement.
{"formula": "Li2ZnSn2", "space_group": "I4_1/amd", "property": "optical response and colour of a metal", "method": {"name": "r²SCAN", "program": "dft", "known_error": "In our tests on 21 metals, its reflectance near 633 nm missed the measured one by 4 percentage points in the median, but by 19 to 28 in copper, TiN and AuAl₂, and in an earlier test by 38 in VN."}, "notes": ["The spectrum is that of independent particles, without local fields or spin–orbit coupling. The free electrons' damping isn't calculated, but taken as 0.1 eV. The transitions between bands are smeared by 0.1 eV, and their lifetimes, which would smooth peaks and dips, are left out.", "A reflectance is a flat surface's at normal incidence, and the colour is that of its mirror reflection in daylight. They and ε are means over polarisations. The film is free-standing and has that mean ε, and the sunlight is AM1.5G. The sphere is far smaller than the wavelength, and a value for a range is a mean over photon energy.", "The lowest plasmon is taken as the first energy at which ε₁ rises through zero with an ε₂ under 2, or under 5 if that zero is sharp. The strongest peak of energy loss can lie far higher. Over 8 eV ε₁ often grazes zero, so the plasmon can be many eV wide, and another zero could have counted. Its energy hasn't been tested against measurement."], "values": {"unscreened_plasma_energy_of_free_electrons_eV": 1.96, "least_unscreened_plasma_energy_over_polarisations_eV": 1.89, "polarisation_of_plasmon_and_onset": "none, as they are those of the mean ε", "lowest_plasmon_eV": 12.92, "interband_onset_eV": null, "reflectance_percent": {"450 nm": 57, "550 nm": 52, "633 nm": 52, "650 nm": 52}, "permittivity_at_633_nm": {"ε1": 14, "ε2": 24}, "interband_ε2": {"0.5 eV": 7.4, "0.75 eV": 19, "1 eV": 21, "1.25 eV": 17, "1.5 eV": 19, "2 eV": 24, "3 eV": 31, "5 eV": 4.6}, "colour_CIELAB": {"L*": 77, "a*": 2, "b*": -4, "C*": 5}, "sunlight_absorbed_by_an_opaque_piece_percent": 48, "daylight_through_a_10_nm_film_percent": 18, "width_of_hyperbolic_range_eV": 0.0, "absorption_of_a_small_sphere_in_water_um2_per_um3": {"400 to 700 nm": 7.9, "700 to 1350 nm": 3.1}, "mean_interband_ε2_from_800_to_2500_nm": 17}, "structure": {"origin_choice": 2, "cell": {"a": 4.558, "c": 19.542}, "sites": [["Li", "8e", 0, 0.25, 0.0494], ["Zn", "4a", 0, 0.75, 0.125], ["Sn", "8e", 0, 0.25, 0.2007]], "relaxed_in": "r²SCAN", "starting_structure": "a calculated one, made by putting other elements into a structure from the Materials Project or the Crystallography Open Database and relaxing it with the learned potential PET-OMat"}, "ground_state": {"method": "r²SCAN", "program": "dft", "energy_above_hull_meV_per_atom": 0, "magnetic_order": "none"}, "notes_on_the_results": {"notes": ["The free electrons' plasma energy is 1.96 eV (2.0 across c and 1.9 along c). The mean ε₁ first rises through zero at 0.34 eV, but with an ε₂ of 16 that is too damped to count as a plasmon. The lowest zero that is sharp, or has little loss, is the plasmon at 12.92 eV.", "Up to 8 eV, the mean ε₂ of the transitions between bands has local peaks of 22 at 0.9 eV and 31 at 3.0 eV. It is already over 1 at 0.3 eV, the lowest energy that is looked at, so no onset is given. A clear window, in which it stays under 1 just above the plasmon, is looked for only where the plasmon lies under 5 eV.", "The absorption of a small sphere of it in water has no strong, clear peak between 0.5 and 5 eV, but rises to 65 μm² per μm³ by 5 eV. The sphere's plasmon needs ε₁ near −3.5 and a small ε₂.", "From 2.99 eV to 3.05 eV, ε₁ is negative for one polarisation and positive for another. But to count as hyperbolic it has to be larger in size than ε₂ in both, and no such range is 0.05 eV wide. Within that stretch it comes nearest at 3.02 eV, where ε is −1.6 + 31i across c and 1.8 + 29i along c."]}, "run_times": {"this_property": ["r²SCAN single point with independent-particle optics (10 atoms, 400 k-points, 200-point k-mesh for the optics, 106 bands, k·p interpolation between the k-points): 70 s on 4 vCPUs (Intel Xeon)."]}}